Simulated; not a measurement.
{"formula": "Bi2CoMnO6", "space_group": "C2/c", "property": "relaxed structure and formation energy", "method": {"name": "r²SCAN+U (U = 2.3 eV on Co and 1.7 eV on Mn)", "program": "dft", "known_error": "On oxides and halides with a U in our tests, it missed measured formation enthalpies by 0.03 eV per atom and volumes by 1% on average. Its competing phases and elements may have used any of our builds. Put on one zero, their energies agreed within 0.13 meV per atom in nine of ten, but about one magnetic run in fifty ended in another state."}, "notes": ["The values with spin–orbit coupling rest on a further run, with no atom moved and the spins started along c. All the others leave it out. In our tests on four compounds of Pb, formation energies lay 0.12 eV per atom below measured enthalpies on average without the coupling, and 0.03 below with it.", "The hull is built from a list of measured and predicted phases of these elements, in the same method. Most of those were relaxed by a learned potential and then loosely by DFT, which in a few left the potential's cell as it was.", "The energies of the metals with a U, and of O₂, F₂ and Cl₂, each have a shift that is fitted to measured formation enthalpies.", "A label such as O1 counts that element's sites, in the structure's order.", "The formation energy is relative to rhombohedral Bi, Co's fitted energy, Mn's fitted energy and O₂'s fitted energy.", "Our list of phases has no other structure of this formula, so none was compared.", "In our tests on oxides, the gap in r²SCAN with a U missed measured ones by 0.5 eV on average, and was about as often too wide as too narrow.", "r²SCAN+U can choose the wrong magnetic order, or give one to a crystal that really has none."], "caution": "Some of these results are doubtful; see the notes after them.", "structure": {"cell": {"a": 9.548, "b": 5.445, "c": 9.645, "beta": 107.98}, "sites": [["Bi", "8f", 0.1328, 0.2183, 0.6251], ["Co", "4e", 0, 0.2428, 0.25], ["Mn", "4c", 0.25, 0.25, 0], ["O", "8f", 0.0921, 0.1922, 0.0808], ["O", "8f", 0.1522, 0.0412, 0.8413], ["O", "8f", 0.1617, 0.4628, 0.3879]], "relaxed_in": "r²SCAN+U (U = 2.3 eV on Co and 1.7 eV on Mn)", "before_relaxation": {"source": "a calculated one from the Materials Project", "space_group": "C2", "cell": {"a": 9.649, "b": 5.52, "c": 9.739, "beta": 108.26}, "sites": [["Bi", "4c", 0.1338, 0, 0.3758], ["Bi", "4c", 0.1339, 0.4342, 0.8764], ["Co", "2a", 0, 0.9771, 0], ["Co", "2b", 0, 0.4622, 0.5], ["Mn", "4c", 0.2475, 0.4707, 0.2504], ["O", "4c", 0.0866, 0.4149, 0.3299], ["O", "4c", 0.0935, 0.0257, 0.8316], ["O", "4c", 0.1496, 0.256, 0.0919], ["O", "4c", 0.1559, 0.1874, 0.5907], ["O", "4c", 0.1574, 0.7565, 0.1345], ["O", "4c", 0.1609, 0.688, 0.6312]]}}, "values": {"formation_energy_eV_per_atom": -1.511, "energy_above_hull_meV_per_atom": 22, "band_gap_eV": 1.3, "gap_is_direct": false, "least_direct_gap_eV": 1.42, "density_g_per_cm3": 8.74, "volume_Å3_per_atom": 11.92, "magnetic_order": "ferromagnetic", "kind_of_order_is_decided_in_this_method": true, "net_moment_μB_per_formula_unit": 6.0, "formation_energy_with_spin_orbit_eV_per_atom": -1.418, "band_gap_with_spin_orbit_eV": 1.24, "dimensions_of_bonding": 3, "is_polar": false, "nearest_neighbours_Å": {"Mn–O": 1.9, "Co–O": 2.08, "Bi–O": 2.23}, "neighbours": {"Bi": "8 O at 2.23 to 3.01 Å [1 more O at 3.14 Å]", "Co": "6 O (2 at 2.08, 2 at 2.10 and 2 at 2.12 Å) [CoO₆ octahedron, angles 80 to 110°]", "Mn": "6 O (2 at 1.90, 2 at 1.92 and 2 at 1.94 Å) [MnO₆ octahedron, angles 84 to 96°]", "O1": "1 Mn at 1.92 Å, 1 Co at 2.10 Å and 2 Bi at 2.29 and 2.44 Å", "O2": "1 Mn at 1.90 Å, 1 Co at 2.12 Å and 3 Bi (1 at 2.25, 1 at 2.65 and 1 at 3.00 Å)", "O3": "1 Mn at 1.94 Å, 1 Co at 2.08 Å and 3 Bi (1 at 2.23, 1 at 2.73 and 1 at 3.01 Å)"}, "shortest_distances_of_other_pairs_Å": {"Bi–Mn": 3.17, "Bi–Co": 3.21, "Bi–Bi": 3.76, "Co–Mn": 3.88}, "lowest_mixture_of_other_formulas": [{"formula": "Bi2O3", "space_group": "P2_1/c", "share_of_atoms": 0.4, "formation_energy_eV_per_atom": -1.373, "structure_is_from": "the Materials Project"}, {"formula": "BiMn2O5", "space_group": "Pbam", "share_of_atoms": 0.32, "formation_energy_eV_per_atom": -1.814, "structure_is_from": "the Materials Project"}, {"formula": "Co3O4", "space_group": "Fd-3m", "share_of_atoms": 0.21, "formation_energy_eV_per_atom": -1.309, "structure_is_from": "the Materials Project"}, {"formula": "CoMn2O4", "space_group": "I4_1/amd", "share_of_atoms": 0.07, "formation_energy_eV_per_atom": -1.839, "structure_is_from": "the Materials Project"}], "energy_above_that_mixture_meV_per_atom": 22}, "notes_on_the_results": {"notes": ["DFT reaches this structure both by itself and after a learned potential has taken the relaxation's first steps. No distortion of lower symmetry was looked for, except any that an order of spins or orbitals brings, so the crystal may be unstable against one.", "The crystal's relaxation began in space group C2 with 20 atoms in the primitive cell, and ended within 0.03 Å of the higher symmetry of space group C2/c.", "Through its 8 O, Bi shares a face with 1 Co, edges with 5 Bi, 2 Co and 4 Mn, and corners with 4 Bi and 1 Co. Through its 6 O, Co shares faces with 2 Bi, edges with 4 Bi, and corners with 2 Bi and 6 Mn. Through its 6 O, Mn shares edges with 8 Bi, and corners with 6 Co.", "The relaxed crystal is itself among the listed phases, one from the Materials Project, and the Materials Project or the COD lists a sample in its space group.", "Occupations of the d shells' natural orbitals, out of 1 for each spin, with U = 2.3 eV on Co and 1.7 eV on Mn: Co, majority 1.00 × 2, 0.99, 0.98 × 2 and minority 0.99 × 2, 0.12 × 2, 0.05; Mn, majority 0.99 × 3, 0.53, 0.52 and minority 0.30, 0.29, 0.12 × 2, 0.11.", "The electrons with a U may settle in several states, and this is the lowest that a search found in this cell.", "The band gap runs from the top of the valence bands at the zone-boundary point k = (1, 0, 0) in the minority spin to the bottom of the conduction bands at the zone-boundary point k = (0.5, 0.5, −0.5) in the other. The least direct gap within one spin lies at the zone-boundary point k = (1, 0, 0). Here k is in the reciprocal axes of the conventional cell."]}, "run_times": {"relaxation_and_ground_state": ["The learned potential PET-OMat, first guess at the structure, which DFT may not use (20 atoms): 5 s on 4 vCPUs (AMD EPYC).", "r²SCAN+U single point, 11 runs (20 atoms): from 8 s (24 k-points, spin-polarised, light settings) to 3.2 min (32 k-points, spin-polarised) on 4 vCPUs, summing to 8.0 min.", "r²SCAN+U single point, 10 runs (spin-polarised): from 16 s (20 atoms, 64 k-points, light settings) to 82 s (40 atoms, 96 k-points) on 16 vCPUs, summing to 7.0 min.", "r²SCAN+U single point, 2 runs (spin-polarised): 5 s (20 atoms, 192 k-points) and 8 s (80 atoms, 48 k-points) on one H100 GPU.", "r²SCAN+U search for the lowest filling of the orbitals, 3 runs (20 atoms, 15 k-points, spin-polarised, light settings): 29 s to 2.9 min each on 4 vCPUs, summing to 4.2 min.", "r²SCAN+U relaxation, 4 runs (spin-polarised): from 33 s (20 atoms, 48 k-points, 9 steps) to 2.0 min (40 atoms, 24 k-points, 8 steps) on 16 vCPUs (AMD EPYC), summing to 5.6 min.", "r²SCAN+U relaxation (20 atoms, 24 k-points, spin-polarised, 6 steps): 63 s on 4 vCPUs (Intel Xeon 6975P-C).", "r²SCAN+U single point with band energies, 3 runs (20 atoms, spin-polarised): from 9 s (24 k-points, bands at 15 k-points) to 32 s (192 k-points, bands at 27 k-points) on 16 vCPUs, summing to 63 s.", "r²SCAN+U single point with band energies (20 atoms, 192 k-points, bands at 15 k-points, spin-polarised): 3.1 min on 4 vCPUs (AMD EPYC 7R43).", "r²SCAN+U+SOC single point with band energies (20 atoms, 24 k-points, bands at 15 k-points): 67 s on 16 vCPUs (AMD EPYC).", "Together these used 5.0 vCPU-hours and 12 s of an H100."]}}